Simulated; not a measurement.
{"formula": "Na2C2O4", "space_group": "P2_1/c", "property": "lattice thermal conductivity", "of": {"temperature_K": 300}, "method": {"name": "the phonons' Boltzmann equation with three-phonon, four-phonon and isotope scattering, and wave-like tunnelling between branches, on forces from r²SCAN", "program": "The DFT code, and phono3py 4.13, with our own scripts for the force constants, the four-phonon rates and the isotopes' scattering", "known_error": "In our test of r²SCAN near 300 K on 44 crystals that are bonded in three dimensions, it lay typically 13% above single crystals' measured values and 50% above polycrystals', and one in ten was off by a factor of 2. Our first tests had four-phonon rates from the quartic constants alone. With this record's method, on r²SCAN's or r²SCAN+rVV10's forces from the DFT code, 68 crystals' conductivities near 300 K lay a median of 12% above their measured values, and missed them by a factor of 1.3 on average. Most of those have no molecular ion."}, "notes": ["The conductivity is a mean over directions, for the perfect lattice as it is at 0 K, whether or not that survives to this temperature.", "The force constants were fitted to the forces in 86 randomly displaced supercells, with Born charges found by perturbation theory with r²SCAN.", "The strongest bonds set the cubic forces' share, which says little of a loosely held atom.", "The carriers' medians are weighted by the heat that each mode carries, and that of the free path needn't be the product of the other two. These medians follow whichever modes still carry the heat, so more scattering can raise them.", "Branches are counted from the lowest at each wavevector.", "The phonons' mesh has 585 wavevectors, and a listed mode's share of the heat is that of all its equivalent wavevectors together. The modes nearest Γ also stand for the longer waves that the mesh misses, so their shares, and those of the lowest frequencies, depend on the mesh. The four-phonon rates are sampled at random, so the lifetime and share of a mode that is scattered mostly that way can be far off.", "Tunnelling between branches is in the conductivity, and is left out of the shares of the heat and of the medians.", "An element's sites are numbered in the order in which the structure lists them.", "Wavevectors q are in the reciprocal axes of the conventional cell.", "The remaining notes are on the crystal's structure and ground state.", "The gap in r²SCAN is typically 20 to 30% too narrow, by our tests."], "caution": "The crystal's structure or ground state is in some doubt; see the notes after the results.", "values": {"conductivity_W_per_m_K": 2.2, "conductivity_by_axis_W_per_m_K": {"a": 2.5, "b": 2.3, "c": 1.8}, "isotopically_pure_conductivity_W_per_m_K": 2.2, "conductivity_in_100_nm_grains_W_per_m_K": 1.9, "conductivity_by_axis_within_one_100_nm_grain_W_per_m_K": {"a": 2.3, "b": 2.1, "c": 1.5}, "frequency_below_which_heat_is_carried_in_100_nm_grains_cm-1": {"50%": 78, "90%": 163}, "percent_of_heat_by_the_lowest_three_branches_in_100_nm_grains": 62, "lattice_thermal_diffusivity_mm2_per_s": 0.93, "isochoric_heat_capacity_MJ_per_m3_K": 2.36, "heat_carriers": {"median_free_path_nm": 7.0, "median_speed_km_per_s": 2.6, "median_lifetime_ps": 2.6, "percent_of_heat_capacity_that_carries_half_the_heat": 2.2}, "frequency_below_which_heat_is_carried_cm-1": {"50%": 70, "90%": 155}, "percent_of_heat_by_frequency_cm-1": {"0 to 25": 9, "25 to 50": 24, "50 to 75": 21, "75 to 100": 20, "100 to 125": 10, "125 to 150": 6, "150 to 175": 4, "175 to 200": 2, "200 to 225": 2, "over 225": 4}, "percent_of_heat_by_branch": {"1": 23, "2": 26, "3": 17, "4": 8, "5": 7, "6": 3, "7 to 48": 17}, "modes_that_carry_the_most_heat": [{"branch": 1, "at": "q = (0, 0, 1/5)", "equivalent_wavevectors": 2, "frequency_cm-1": 14, "speed_km_per_s": 2.6, "lifetime_ps": 52, "percent_of_heat": 2.3}, {"branch": 2, "at": "q = (1/13, 0, 0)", "equivalent_wavevectors": 2, "frequency_cm-1": 21, "speed_km_per_s": 3.3, "lifetime_ps": 23, "percent_of_heat": 2.1}, {"branch": 2, "at": "q = (1/13, 1/9, 0)", "equivalent_wavevectors": 4, "frequency_cm-1": 31, "speed_km_per_s": 3.3, "lifetime_ps": 14, "percent_of_heat": 2.0}, {"branch": 3, "at": "q = (0, 1/9, 0)", "equivalent_wavevectors": 2, "frequency_cm-1": 47, "speed_km_per_s": 5.8, "lifetime_ps": 7.3, "percent_of_heat": 1.9}, {"branch": 3, "at": "q = (0, 0, 1/5)", "equivalent_wavevectors": 2, "frequency_cm-1": 37, "speed_km_per_s": 5.8, "lifetime_ps": 7.2, "percent_of_heat": 1.6}, {"branch": 2, "at": "q = (0, 1/9, 1/5)", "equivalent_wavevectors": 4, "frequency_cm-1": 36, "speed_km_per_s": 3.5, "lifetime_ps": 8.8, "percent_of_heat": 1.4}, {"branch": 2, "at": "q = (1/13, 0, −1/5)", "equivalent_wavevectors": 2, "frequency_cm-1": 27, "speed_km_per_s": 3.6, "lifetime_ps": 16, "percent_of_heat": 1.4}, {"branch": 2, "at": "q = (0, 1/9, 0)", "equivalent_wavevectors": 2, "frequency_cm-1": 23, "speed_km_per_s": 3.2, "lifetime_ps": 15, "percent_of_heat": 1.2}], "heat_capacity_weighted_anharmonic_linewidth_percent_of_frequency": 3.9, "that_linewidth_without_four_phonon_scattering_percent": 2.4, "cubic_forces_at_classical_thermal_displacements_percent_of_harmonic": 14, "four_phonon_percent_of_heat_carrying_phonons_scattering": 22, "tunnelling_percent_of_conductivity": 15}, "structure": {"cell": {"a": 3.435, "b": 5.245, "c": 10.347, "beta": 92.44}, "sites": [["Na", "4e", 0.2005, 0.0565, 0.1439], ["C", "4e", 0.3851, 0.0429, 0.4361], ["O", "4e", 0.2752, 0.2292, 0.9301], ["O", "4e", 0.3276, 0.6224, 0.8496]], "relaxed_in": "r²SCAN", "starting_structure": "a measured one from the Crystallography Open Database"}, "ground_state": {"method": "r²SCAN", "program": "dft", "energy_above_hull_meV_per_atom": 22, "magnetic_order": "none"}, "notes_on_the_results": {"notes": ["The isotopes' scattering is by Tamura's formula, with each atom's density of modes from our own sum over 20,833 wavevectors, in place of phono3py's widths.", "The four-phonon rates are our own sum of the golden rule. Beside the quartic constants, their amplitude has the cubic ones in second order, which cancel much of the quartic term where stiff bonds swing. Here four-phonon scattering still gives much of the mean linewidth. Small errors in the fitted constants can spoil that cancellation, so the linewidth may be too high, and the conductivity too low.", "Resonances, which the three-phonon rates already count, are subtracted from the four-phonon ones, and a rate that then falls below zero is set to zero.", "The conductivity would be 35% higher without four-phonon scattering, and 1% lower in the relaxation-time approximation.", "Our own correction for the longest sound waves, which phono3py's mesh samples poorly, gives 9% of the conductivity.", "The grains' walls are taken to scatter every phonon. The conductivity in grains includes 0.34 W/(m K) of tunnelling, which was calculated again with the walls' scattering added to the modes' widths. The values by axis within one grain include tunnelling.", "Tunnelling isn't calculated again for the mean values without four-phonon scattering and with one isotope of each element, but is held at 0.34 W/(m K).", "By the fitted force constants, the lowest optical mode at Γ is 61 cm⁻¹, moving the atoms mostly along a, with 45% of its kinetic energy on O (24% on O1 and 22% on O2), 36% on Na and 18% on C; and the lowest mode of the waves that double the cell, at q = (0, 0, 1/2), is 36 cm⁻¹, moving the atoms mostly along a, with 47% of its kinetic energy on O (24% on O2 and 23% on O1), 36% on Na and 17% on C. Under 40 cm⁻¹ the fit can be off by tens of cm⁻¹, and can hide a weak instability. A mode can be low because its atoms are heavy, so these shares needn't show which atom is held most loosely.", "A separate calculation of its harmonic spectrum, by frozen waves, found no imaginary mode at its own wavevectors.", "The remaining notes are on the crystal's structure and ground state.", "Learned potentials relaxed some other structures of this formula and put them higher, and DFT didn't calculate them, so one may still be lower."]}, "run_times": {"this_property": ["Drawing of randomly displaced supercells: 1 s on 4 vCPUs (AMD EPYC).", "r²SCAN single point, 18 runs: from 14 s to 17 s (both of those: 48 atoms, 2×2×2 k-mesh) on 4 vCPUs (AMD EPYC), summing to 4.6 min.", "r²SCAN single point, 72 runs: from 5 s (64 atoms, 2×2×2 k-mesh) to 15 s (80 atoms, 2×2×2 k-mesh) on 16 vCPUs, summing to 10 min.", "r²SCAN DFPT permittivity and Born charges with their ground state (16 atoms, 56 k-points, further k-points of its own for the field's response): 9 s on 16 vCPUs (AMD EPYC).", "phono3py and our own script, phonon Boltzmann transport with three-phonon scattering and randomly sampled four-phonon processes, after a fit of force constants to given forces (16 atoms, 585 three-phonon q-points): 24 min on 16 vCPUs (AMD EPYC).", "Together these used 9.3 vCPU-hours."]}}